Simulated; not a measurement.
{"material": "amorphous SiO₂/largely crystalline HfO₂ with an oxide layer of 50% Al and 50% Ce, at 10.9×10¹⁴ cations/cm²", "family": "thinner and thicker dipole layers between amorphous silica and largely crystalline hafnia", "design": {"dopant": "Al", "codopant": "Ce", "share": 50, "cations": 12}, "added_cations_1e14_per_cm2": {"Al": 5.44, "Ce": 5.44}, "method": "Learned potentials made this structure. NEP89 quenched the two films, and PET-MAD relaxed them, and then, with every mass set to 25 u, melted the middle of the stack at 5000 K, held it at 3200 K for 4.5 ps, cooled it to 1400 K in 9 ps and then to 100 K, and relaxed it. r²SCAN at 500 eV (PAW, Γ point, dipole correction) then relaxed it for up to 12 steps, towards 0.12 eV/Å. Atoms tagged 0 stayed where the potentials put them, and those tagged 2 moved as one body. The undoped stacks' and crystalline oxides' values were calculated beforehand in the DFT code, with the same PAW files. A threshold shift is the vacuum step of a blank, which is the same stack with a layer of HfO₂, less this stack's. The blank's layer has as many cations as this one. What HSE06 adds to the blank is taken from a blank with eight. No cell was tested for whether bonds still join the silica to the hafnia.", "check_against_measurements": "At this dose the method failed its check. With La, Al and Y, mean shifts from the blank were 0.37 V off, where predicting no shift gives 0.29, though the three came out in the measured order. From the stack with no layer, which wasn't the check's zero, they were 0.20 V off. The measured values were interpolated or scaled from other doses, and the other elements and quantities are unchecked at this one. Measured with Al alone, in other stacks: +40 mV for each 10¹⁴/cm² (Suarez-Segovia et al., IEEE Electron Device Letters), and +0.12 V for 0.56 nm of its oxide (Zheng et al., IEEE Transactions on Electron Devices, 2022). No measured shift was compared for Ce.", "limits": "There is no silicon channel, gate metal or fixed charge, and the layer was put at the interface by hand. The potentials have no explicit long-range electrostatics. PET-MAD's energies favour large dipoles more than r²SCAN's do, so it probably exaggerates differences between layers. The slab's free faces can set its gap. The melt's height is fixed by an assumed volume for each oxide, which the added thickness mostly repeats.", "note": "This is one small glass. Its step scatters from glass to glass by 0.6 to 1.2 V, depending on the layer, so only the mean of many is a prediction. A state's shares are as the DFT code divides it among the atoms, and another division would give other shares.", "zero_of_the_shifts": "The blank only adds HfO₂ to HfO₂, which should shift nothing, yet its vacuum step lies 0.41 ± 0.05 V from that of the stack with no layer, for an unknown cause. So the zero of these shifts is unsure by about that much, and those from the blank were mostly more negative than the measured ones.", "threshold_shift_of_all_cells_V": {"mean": -0.475, "standard_error": 0.065, "cells": 122, "mean_from_the_stack_with_no_layer": -0.058}, "r2SCAN": {"vacuum_step_hafnia_less_silica_eV": -1.239, "slab_gap_eV": 0.992, "highest_filled_state_shares": {"O": 0.94, "Si": 0.01, "Hf": 0.02, "Ce": 0.03, "Al": 0.01}, "lowest_empty_state_shares": {"O": 0.03, "Si": 0.0, "Hf": 0.0, "Ce": 0.97, "Al": 0.0}, "threshold_shift_V": -0.114, "largest_force_left_eV_per_angstrom": 0.1, "dopants": {"Al": {"effective_coordination_number": 4.55, "oxygen_bond_angstrom": 1.814, "share_of_its_oxygens_on_Si": 0.46, "share_of_its_oxygens_on_Hf": 0.25}, "Ce": {"effective_coordination_number": 5.17, "oxygen_bond_angstrom": 2.242, "share_of_its_oxygens_on_Si": 0.5, "share_of_its_oxygens_on_Hf": 0.31}}, "Si_O_Si_bridges": 38, "oxygens_on_one_Si": 21, "O_O_bonds": 0}, "structure_from_the_learned_potentials": {"cell_angstrom": [10.5, 10.5, 30.0], "elements": "O O O O Si Si O Si Si Si Si O O Si O O O O Si O O O Si O O O Si Si O Si Si Si Si O O O O Si O O O Si O Si O O O O Si O O O O O O Si Si O Si O O O O O Si O O O O Si O O Hf O O O O O O O O O O O O O O Hf O Hf O Hf O O Hf O O O O O Hf Hf O Hf O O O O O Hf O Hf Hf Hf O Hf O Hf O Hf O O O O O O Hf Hf Hf O Hf O O O Hf Hf Hf O O O O Hf Hf O O O Ce O Al Ce Ce O O O Ce O Al Al O O O O Ce Al O O O O Ce O O O O Al O O Al", "tags": "111001101011111101001001001001000101011101111011100000110100111010100101112111121122211222112212121121212222222112221212121211122212112121121112111111111111111111111111111111111", "positions_angstrom": [[1.72, 3.008, 10.448], [0.858, 0.466, 14.825], [5.095, 3.824, 15.932], [1.158, 9.436, 7.268], [10.282, 9.322, 8.074], [8.595, 5.537, 15.998], [6.061, 5.625, 11.218], [3.871, 9.848, 6.582], [2.76, 2.098, 11.342], [7.702, 5.45, 6.534], [4.064, 0.138, 9.458], [4.171, 7.285, 10.876], [1.282, 5.636, 11.003], [8.53, 8.357, 16.616], [8.93, 0.945, 16.173], [6.65, 3.21, 12.502], [6.388, 6.367, 6.335], [7.871, 0.555, 13.777], [8.786, 3.986, 8.927], [4.925, 8.612, 6.412], [10.274, 4.402, 9.325], [4.45, 1.598, 8.904], [5.206, 7.167, 7.095], [9.086, 2.164, 12.074], [5.641, 7.363, 8.66], [8.546, 9.056, 5.494], [6.33, 9.673, 11.287], [4.771, 2.083, 7.391], [7.656, 3.997, 5.799], [1.288, 4.472, 9.88], [1.164, 9.407, 5.656], [3.706, 4.853, 7.991], [9.131, 0.048, 5.897], [4.727, 5.014, 9.239], [3.899, 6.18, 7.055], [7.905, 3.566, 10.191], [9.299, 10.493, 7.527], [8.099, 3.419, 11.775], [10.051, 7.473, 11.92], [6.106, 0.817, 15.662], [9.624, 7.906, 7.614], [0.042, 8.962, 11.25], [8.774, 4.734, 12.456], [9.196, 2.729, 16.483], [5.387, 9.878, 9.975], [0.422, 7.996, 5.248], [2.909, 9.71, 13.826], [7.485, 0.31, 11.217], [5.216, 6.409, 9.999], [3.931, 3.467, 7.159], [6.352, 2.299, 7.258], [4.395, 0.877, 6.347], [0.125, 0.099, 5.191], [2.744, 9.601, 5.398], [1.608, 8.446, 11.426], [2.264, 0.664, 14.085], [9.46, 7.758, 5.978], [0.211, 2.329, 17.058], [7.792, 2.586, 6.605], [8.871, 6.288, 5.758], [2.11, 6.689, 13.257], [7.157, 5.159, 15.276], [4.635, 9.089, 16.74], [8.246, 1.367, 5.615], [8.602, 0.637, 12.362], [8.867, 2.793, 7.816], [3.98, 3.094, 11.699], [2.251, 5.004, 8.689], [7.91, 5.144, 8.139], [1.171, 6.895, 11.984], [3.472, 9.816, 8.17], [10.353, 9.312, 9.686], [0.31, 0.21, 16.704], [4.75, 6.161, 16.76], [1.461, 9.586, 24.806], [8.335, 7.855, 19.336], [7.466, 9.415, 17.261], [0.402, 6.095, 21.07], [5.712, 6.069, 20.882], [6.704, 6.088, 24.809], [3.124, 9.39, 21.108], [5.739, 2.638, 20.717], [1.776, 7.836, 22.99], [9.519, 9.591, 24.757], [9.515, 6.095, 24.764], [7.638, 2.759, 17.163], [0.408, 2.559, 20.693], [5.556, 0.838, 24.378], [4.306, 4.345, 22.796], [8.148, 6.091, 23.287], [5.848, 7.734, 18.935], [4.55, 7.853, 20.701], [4.306, 0.838, 22.791], [7.032, 4.34, 22.994], [7.181, 6.103, 19.487], [7.03, 0.839, 22.993], [3.155, 6.147, 21.158], [4.262, 6.098, 24.754], [8.384, 6.092, 21.158], [9.425, 5.982, 14.658], [5.56, 4.34, 24.381], [4.59, 0.914, 20.651], [7.03, 7.84, 22.996], [4.54, 4.327, 20.625], [1.779, 0.838, 22.989], [9.558, 0.839, 22.803], [9.518, 2.589, 24.758], [6.705, 9.59, 24.809], [1.776, 4.342, 22.984], [2.894, 9.587, 23.273], [4.263, 9.59, 24.746], [9.766, 0.835, 20.661], [1.852, 9.544, 19.396], [0.313, 0.838, 24.384], [9.557, 4.342, 22.804], [5.556, 7.839, 24.382], [0.424, 9.605, 20.938], [0.314, 4.338, 24.385], [3.3, 7.732, 18.968], [0.311, 7.836, 24.388], [0.736, 7.788, 19.188], [1.46, 6.084, 24.808], [8.385, 9.63, 21.126], [1.461, 2.591, 24.8], [5.77, 4.41, 18.803], [5.826, 0.818, 18.89], [7.181, 2.623, 19.213], [2.896, 6.089, 23.276], [8.146, 9.59, 23.285], [4.263, 2.59, 24.745], [9.777, 4.315, 20.694], [6.704, 2.589, 24.805], [2.09, 1.622, 12.753], [3.229, 2.681, 21.048], [8.148, 2.589, 23.284], [9.801, 7.875, 20.73], [2.895, 2.591, 23.271], [8.407, 2.596, 21.103], [8.338, 0.866, 19.213], [9.558, 7.836, 22.803], [0.649, 4.552, 19.111], [1.803, 6.133, 19.61], [7.181, 9.65, 19.341], [4.305, 7.838, 22.793], [9.421, 4.43, 16.782], [0.896, 4.039, 13.703], [2.713, 3.868, 14.573], [3.173, 0.659, 19.303], [4.244, 4.379, 17.463], [3.893, 8.143, 12.886], [6.584, 2.722, 14.933], [8.306, 4.39, 19.286], [5.673, 9.586, 20.776], [8.127, 8.656, 15.029], [7.691, 7.066, 13.124], [0.506, 0.574, 18.942], [7.648, 10.405, 15.438], [9.749, 4.374, 13.895], [3.274, 4.744, 19.032], [5.326, 9.701, 12.546], [2.138, 10.023, 17.319], [3.708, 2.594, 17.774], [1.788, 2.658, 18.896], [5.247, 4.251, 12.076], [8.9, 3.096, 14.828], [2.635, 4.562, 16.421], [3.046, 0.62, 10.64], [10.013, 8.877, 16.877], [4.189, 0.55, 17.019], [9.879, 10.122, 12.138], [8.247, 6.782, 16.994], [4.705, 4.81, 13.684], [3.23, 1.588, 15.049], [5.441, 5.65, 15.159], [7.162, 8.255, 11.454], [5.754, 7.118, 14.08], [4.586, 7.648, 17.661]]}, "structure_after_r2SCAN": {"cell_angstrom": [10.5, 10.5, 30.0], "elements": "O O O O Si Si O Si Si Si Si O O Si O O O O Si O O O Si O O O Si Si O Si Si Si Si O O O O Si O O O Si O Si O O O O Si O O O O O O Si Si O Si O O O O O Si O O O O Si O O Hf O O O O O O O O O O O O O O Hf O Hf O Hf O O Hf O O O O O Hf Hf O Hf O O O O O Hf O Hf Hf Hf O Hf O Hf O Hf O O O O O O Hf Hf Hf O Hf O O O Hf Hf Hf O O O O Hf Hf O O O Ce O Al Ce Ce O O O Ce O Al Al O O O O Ce Al O O O O Ce O O O O Al O O Al", "tags": "111001101011111101001001001001000101011101111011100000110100111010100101112111121122211222112212121121212222222112221212121211122212112121121112111111111111111111111111111111111", "positions_angstrom": [[1.713, 3.015, 10.391], [0.839, 0.428, 14.657], [5.112, 3.804, 15.71], [1.158, 9.436, 7.268], [10.282, 9.322, 8.074], [8.601, 5.51, 15.813], [6.11, 5.65, 11.18], [3.871, 9.848, 6.582], [2.756, 2.116, 11.269], [7.702, 5.45, 6.534], [4.057, 0.139, 9.448], [4.176, 7.264, 10.871], [1.33, 5.65, 10.996], [8.53, 8.308, 16.42], [8.927, 0.943, 15.993], [6.642, 3.238, 12.449], [6.388, 6.367, 6.335], [7.871, 0.568, 13.662], [8.786, 3.986, 8.927], [4.925, 8.612, 6.412], [10.251, 4.424, 9.373], [4.45, 1.598, 8.904], [5.206, 7.167, 7.095], [9.086, 2.175, 11.974], [5.641, 7.363, 8.66], [8.546, 9.056, 5.494], [6.407, 9.618, 11.199], [4.771, 2.083, 7.391], [7.656, 3.997, 5.799], [1.285, 4.492, 9.873], [1.164, 9.407, 5.656], [3.706, 4.853, 7.991], [9.131, 0.048, 5.897], [4.729, 5.012, 9.245], [3.899, 6.18, 7.055], [7.841, 3.537, 10.131], [9.299, 10.493, 7.527], [8.081, 3.419, 11.701], [10.088, 7.483, 11.903], [6.106, 0.777, 15.508], [9.624, 7.906, 7.614], [0.073, 8.968, 11.222], [8.775, 4.749, 12.324], [9.256, 2.717, 16.276], [5.364, 9.869, 9.983], [0.422, 7.996, 5.248], [2.955, 9.791, 13.606], [7.533, 0.284, 11.114], [5.228, 6.416, 9.979], [3.931, 3.467, 7.159], [6.352, 2.299, 7.258], [4.395, 0.877, 6.347], [0.125, 0.099, 5.191], [2.744, 9.601, 5.398], [1.636, 8.45, 11.351], [2.248, 0.684, 13.957], [9.46, 7.758, 5.978], [0.261, 2.315, 16.834], [7.792, 2.586, 6.605], [8.871, 6.288, 5.758], [2.14, 6.762, 13.24], [7.193, 5.094, 15.067], [4.63, 9.026, 16.416], [8.246, 1.367, 5.615], [8.633, 0.64, 12.262], [8.867, 2.793, 7.816], [4.011, 3.074, 11.603], [2.251, 5.004, 8.689], [7.91, 5.144, 8.139], [1.217, 6.927, 11.952], [3.472, 9.816, 8.17], [10.342, 9.327, 9.678], [0.296, 0.171, 16.538], [4.797, 6.134, 16.572], [1.469, 9.602, 24.558], [8.361, 7.875, 19.077], [7.472, 9.402, 17.016], [0.421, 6.111, 20.832], [5.724, 6.083, 20.624], [6.711, 6.104, 24.561], [3.133, 9.393, 20.869], [5.754, 2.647, 20.499], [1.783, 7.852, 22.741], [9.526, 9.607, 24.508], [9.523, 6.111, 24.515], [7.686, 2.776, 16.952], [0.412, 2.563, 20.445], [5.564, 0.854, 24.129], [4.314, 4.362, 22.548], [8.156, 6.108, 23.039], [5.866, 7.768, 18.692], [4.562, 7.859, 20.465], [4.313, 0.854, 22.543], [7.039, 4.356, 22.745], [7.203, 6.12, 19.236], [7.038, 0.856, 22.745], [3.163, 6.171, 20.913], [4.269, 6.114, 24.506], [8.4, 6.119, 20.901], [9.431, 6.008, 14.493], [5.567, 4.356, 24.132], [4.604, 0.927, 20.414], [7.037, 7.856, 22.747], [4.558, 4.34, 20.396], [1.786, 0.854, 22.741], [9.566, 0.856, 22.555], [9.525, 2.606, 24.51], [6.712, 9.606, 24.561], [1.784, 4.358, 22.735], [2.901, 9.604, 23.025], [4.27, 9.607, 24.498], [9.776, 0.84, 20.423], [1.86, 9.539, 19.193], [0.321, 0.854, 24.136], [9.565, 4.358, 22.556], [5.563, 7.855, 24.133], [0.438, 9.618, 20.724], [0.322, 4.355, 24.136], [3.322, 7.744, 18.719], [0.319, 7.853, 24.139], [0.744, 7.804, 18.958], [1.468, 6.101, 24.559], [8.394, 9.64, 20.876], [1.468, 2.608, 24.552], [5.795, 4.39, 18.569], [5.841, 0.823, 18.661], [7.204, 2.634, 19.018], [2.904, 6.106, 23.028], [8.153, 9.606, 23.037], [4.271, 2.607, 24.497], [9.804, 4.336, 20.448], [6.712, 2.606, 24.556], [2.063, 1.705, 12.684], [3.235, 2.691, 20.787], [8.156, 2.606, 23.035], [9.814, 7.884, 20.487], [2.903, 2.607, 23.023], [8.415, 2.609, 20.849], [8.354, 0.871, 18.97], [9.566, 7.853, 22.555], [0.677, 4.557, 18.884], [1.816, 6.146, 19.365], [7.189, 9.663, 19.125], [4.313, 7.854, 22.545], [9.468, 4.427, 16.578], [0.948, 4.151, 13.502], [2.735, 3.856, 14.431], [3.193, 0.639, 19.063], [4.267, 4.369, 17.266], [3.956, 8.111, 12.895], [6.675, 2.646, 14.818], [8.33, 4.409, 19.047], [5.683, 9.596, 20.547], [8.14, 8.604, 14.823], [7.708, 7.041, 12.953], [0.511, 0.558, 18.712], [7.641, 10.354, 15.301], [9.803, 4.405, 13.726], [3.305, 4.764, 18.817], [5.536, 9.553, 12.553], [2.141, 10.01, 17.093], [3.734, 2.606, 17.597], [1.83, 2.66, 18.685], [5.237, 4.265, 11.976], [8.991, 3.086, 14.626], [2.655, 4.6, 16.253], [3.022, 0.623, 10.612], [10.013, 8.823, 16.667], [4.18, 0.503, 16.824], [9.923, 10.14, 12.107], [8.191, 6.744, 16.804], [4.627, 4.906, 13.51], [3.197, 1.577, 14.958], [5.47, 5.577, 14.995], [7.275, 8.212, 11.231], [5.856, 7.069, 13.971], [4.607, 7.647, 17.424]]}, "run_times": ["melt and quench of 2 cells with the learned potential PET-MAD, 64 runs (177 atoms): 2,208 to 4,843 s each on 4 vCPUs (AMD EPYC, Intel Xeon).", "r²SCAN relaxation, 127 runs (177 atoms): 506 to 12,526 s each on 16 vCPUs (AMD EPYC, Intel Xeon).", "HSE06 single point, 4 runs (177 atoms): 598 to 713 s each on 16 vCPUs (AMD EPYC).", "r²SCAN relaxation, with no result as it passed its time limit: 21,604 s on 16 vCPUs (AMD EPYC)."]}